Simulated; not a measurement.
{"formula": "La4ZrN4", "space_group": "R-3m", "property": "one free layer's structure and bands, and the energy to peel it off the crystal", "method": {"name": "r²SCAN+rVV10", "program": "dft", "known_error": "Layers with moments or a Hubbard U are all but untested against measurement, and in our tests of r²SCAN+rVV10 on others its exfoliation energies lay within the wide scatter of measurements for three crystals and 35% under the one measurement for a fourth, and of gapless layers only graphene has been compared, whose work function it put 0.3 eV too low."}, "notes": ["The layer's values leave out spin–orbit coupling.", "r²SCAN can give a metal moments that the real one lacks, so the layer's may be false, and so may the bands that it has with them.", "The layer was relaxed with about 14 Å of vacuum between its images, keeping its symmetry, and wasn't tested for distortions or unstable vibrations. Its cell is converged to about 0.3% by its stress, with any steps made between relaxations in fixed cells.", "The space group and the ground state are the bulk crystal's, as are the sizes of the errors in the later notes, though their warnings about the method hold for the layer too."], "caution": "Some of these results are doubtful; see the notes after them.", "values": {"exfoliation_energy_meV_per_Å2": 87.0, "exfoliation_energy_meV_per_atom": 104, "exfoliation_energy_from_a_better_stacking_meV_per_Å2": 92.1, "layer_band_gap_eV": 0.0, "layer_states_at_fermi_level_per_eV_per_atom": 0.4, "layer_work_function_eV": 3.29, "layer_magnetic_order": "ferromagnetic", "layer_net_moment_μB_per_formula_unit": 1.38, "layer_thickness_between_outermost_nuclei_Å": 11.81, "layer_strain_when_freed_percent": -0.6, "layer_spacing_in_the_crystal_Å": 15.71, "shortest_contact_between_layers_Å": 4.46}, "structure": {"free_layer": {"layer_group_in_its_standard_setting": "p-3m1", "cell": {"a": 3.504, "b": 3.504, "gamma": 120.0}, "columns": ["element", "x", "y", "height_Å", "moment_within_its_sphere_μB"], "atoms": [["La", 0.3333, 0.6667, -5.903, 0.11], ["La", 0.6667, 0.3333, -2.87, -0.01], ["La", 0.3333, 0.6667, 2.87, -0.01], ["La", 0.6667, 0.3333, 5.903, 0.11], ["Zr", 0.0, 0.0, 0.0, 0.03], ["N", 0.0, 0.0, -4.537, 0.02], ["N", 0.3333, 0.6667, -1.185, -0.01], ["N", 0.6667, 0.3333, 1.185, -0.01], ["N", 0.0, 0.0, 4.537, 0.02]], "relaxed_in": "r²SCAN+rVV10"}, "bulk_crystal": {"cell": {"a": 3.525, "c": 47.141}, "sites": [["La", "6c", 0, 0, 0.2088], ["La", "6c", 0, 0, 0.3939], ["Zr", "3a", 0, 0, 0], ["N", "6c", 0, 0, 0.0962], ["N", "6c", 0, 0, 0.3083]], "relaxed_in": "r²SCAN+rVV10", "starting_structure": "a calculated one, made by putting other elements into a structure from the Materials Project or the Crystallography Open Database and relaxing it with the learned potential PET-OMat"}}, "ground_state": {"method": "r²SCAN+rVV10", "program": "dft", "energy_above_hull_meV_per_atom": 57, "magnetic_order": "none"}, "notes_on_the_results": {"notes": ["Those differ slightly, which adds to the error of any difference between the runs, and can by itself fail a check.", "By an estimate from runs of rigid layers, the crystal would gain 5.1 meV/Å² by sliding its layers to another stacking.", "Unlike the crystal, the free layer has moments, from a start with parallel spins, which alone was tried.", "The shortest contact between the crystal's layers is La–La, which may be partly a chemical bond, unlike those in the van der Waals crystals of our tests."]}, "run_times": {"this_property": ["r²SCAN+rVV10 single point, 17 runs (9 atoms, 1,280 k-points): 10 to 43 s each on 16 vCPUs (AMD EPYC), summing to 9.1 min.", "r²SCAN+rVV10 single point (9 atoms, 256 k-points, cell with vacuum): 25 s on 4 vCPUs (AMD EPYC).", "r²SCAN+rVV10 single point, 3 runs (9 atoms, 256 k-points, spin-polarised, cell with vacuum): 1.8 to 3.2 min each on 16 vCPUs (AMD EPYC), summing to 7.5 min.", "r²SCAN+rVV10 relaxation in a fixed cell, 7 runs (9 atoms, 256 k-points, cell with vacuum): from 28 s (4 steps) to 5.0 min (spin-polarised, 5 steps) on 16 vCPUs (AMD EPYC), summing to 20 min.", "r²SCAN+rVV10 single point with band energies, 2 runs (9 atoms, 256 k-points, bands at 107 k-points, spin-polarised, cell with vacuum): 52 s to 2.3 min each on 16 vCPUs (AMD EPYC).", "Together these used 11 vCPU-hours."]}}